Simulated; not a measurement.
{"formula": "Sm3Cu3Sb4", "space_group": "I-43d", "property": "elastic stiffness", "method": {"name": "r²SCAN, from the stresses under strains of about 1% with the atoms relaxed, at 0 K", "program": "our DFT code", "known_error": "In our tests of r²SCAN on semiconductors and insulators without moments, the bulk modulus was typically 6% from the measured one (167 crystals), and the shear modulus 4%, mostly too high (57)."}, "notes": ["The constants are the independent ones, in Voigt's notation.", "The first three moduli are a polycrystal's, as Hill's means of Reuss's and Voigt's bounds, and they give the sound speeds and the Debye temperature. The hydrostatic bulk modulus is a single crystal's, in the limit of zero pressure. The minimum conductivity is Cahill's estimate of what vibrations alone would carry in the same solid fully disordered, at high temperature, and isn't the crystal's.", "An elastically stable crystal can still have unstable vibrations.", "With 4f held in the core, any softening from those electrons' order or their response to a strain is left out. In our tests on 19 such crystals of trivalent lanthanides, eight of them elements, the bulk modulus was typically 4% from the measured one.", "The values leave out spin–orbit coupling.", "The remaining notes are on the crystal's structure and ground state.", "Sm is calculated as trivalent, with its 4f electrons held in the core, so their moment and levels are left out. Its PAW file is pslibrary's, regenerated with an added f projector that was set by agreement with VASP.", "Sm's empty 4f level may really lie below the conduction band, and narrow the gap.", "With spin–orbit coupling a gap in r²SCAN is usually too narrow, so it needn't be nearer the real one than the gap without.", "The ground state's values with spin–orbit coupling are our DFT code's without it, plus the changes that VASP finds in r²SCAN, since our DFT code can't add it with our PAW files that hold 4f electrons in the core."], "caution": "The crystal's structure or ground state is in some doubt; see the notes after the results.", "structure": {"cell": {"a": 9.663}, "sites": [["Sm", "12a", 0.375, 0, 0.25], ["Cu", "12b", 0.875, 0, 0.25], ["Sb", "16c", 0.0786, 0.0786, 0.0786]], "relaxed_in": "r²SCAN", "starting_structure": "a calculated one from the Materials Project"}, "values": {"bulk_modulus_GPa": 80.9, "shear_modulus_GPa": 54.5, "young_modulus_GPa": 134, "poisson_ratio": 0.22, "elastically_stable": true, "elastic_constants_GPa": {"C11": 154, "C12": 44.2, "C44": 54.2}, "density_g_per_cm3": 8.31, "hydrostatic_bulk_modulus_GPa": 80.9, "bulk_modulus_bounds_GPa": [80.9, 80.9], "shear_modulus_bounds_GPa": [54.5, 54.5], "universal_anisotropy_index": 0.0, "bulk_over_shear_modulus": 1.48, "young_moduli_along_x_y_z_GPa": [135, 135, 135], "linear_compressibilities_along_x_y_z_per_TPa": [4.12, 4.12, 4.12], "longitudinal_sound_speed_km_per_s": 4.3, "transverse_sound_speed_km_per_s": 2.56, "mean_sound_speed_km_per_s": 2.84, "debye_temperature_K": 299, "minimum_lattice_thermal_conductivity_W_per_m_K": 0.66}, "ground_state": {"method": "r²SCAN", "program": "our DFT code", "energy_above_hull_meV_per_atom": 0, "magnetic_order_without_4f_moments": "none"}, "notes_on_the_results": {"notes": ["The remaining notes are on the crystal's structure and ground state.", "The ground state's band edges weren't searched for again with spin–orbit coupling, so its gap with that may be too wide.", "Without spin–orbit coupling, a narrow gap in r²SCAN of a compound of Sb, Te, Hg or Tl can be too wide as well as too narrow."]}, "run_times": {"this_property": ["Our DFT code, r²SCAN relaxation in a fixed cell for the elastic constants, 2 runs (20 atoms, 8×8×8 k-mesh): 6.6 min (4 steps) and 8.6 min (5 steps) on 16 vCPUs (AMD EPYC)."]}}